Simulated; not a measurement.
{"formula": "HfGe", "space_group": "Fm-3m", "property": "surface energy and work function", "of": {"face": "(1 1 0)", "termination": "half a plane of HfGe, with HfGe at 1.92 Å beneath it as cut"}, "method": {"name": "r²SCAN on a slab", "program": "dft", "known_error": "In our r²SCAN tests, work functions were 0.2 eV too low on average and up to 0.7 (37 faces of 16 crystals), and five elements' mean surface energies within 21% of measurement; compounds' are untested."}, "notes": ["The surface stress is rough: in our test on one face of a metal, it went from 0.8 to 1.9 N/m with the mesh and the thickness.", "The cut leaves half of one plane on each side, and a face that ends in a whole plane can have very different values.", "The cut breaks 19.3 Hf–Ge (2.71 Å) bonds per nm², for the two new faces together.", "The slab is bare and stoichiometric. A learned potential (PET-OMat) chose its cut and starting positions, from which r²SCAN relaxed it. A reconstruction may have been missed, and no other thickness was tried.", "The values leave out spin–orbit coupling."], "structure": {"cell": {"a": 5.417}, "sites": [["Hf", "4a", 0, 0, 0], ["Ge", "4b", 0.5, 0.5, 0.5]], "relaxed_in": "r²SCAN", "starting_structure": "a calculated one from the Open Quantum Materials Database", "slab": {"atoms": 32, "thickness_A": 15.3, "surface_cell": {"a": 5.42, "b": 7.66, "gamma": 90.0}}}, "values": {"surface_energy_J_per_m2": 1.64, "work_function_eV": 4.44, "tensile_surface_stress_averaged_over_directions_N_per_m": 1.3, "outer_atoms_move_out_from_slab_middle_A": {"Hf": -0.35, "Ge": 0.08}}, "ground_state": {"method": "r²SCAN", "program": "dft", "energy_above_hull_meV_per_atom": 6, "magnetic_order": "none"}, "notes_on_the_results": {"notes": ["Another cut of this face gives 2.02 J/m²."]}, "run_times": {"this_property": ["The learned potential PET-OMat, first guess at the structure, which DFT may not use (2 atoms): 8 s on 4 vCPUs (AMD EPYC).", "The learned potential PET-OMat, screening and relaxations of candidate slabs, 3 runs (at most 112 atoms): from 33 s (1 face) to 47 s (7 faces) on 16 vCPUs (AMD EPYC), summing to 1.9 min.", "r²SCAN relaxation in a fixed cell, 5 runs (cell with vacuum): from 11 s (12 atoms, 100 k-points, 6 steps) to 45 s (20 atoms, 60 k-points, 6 steps) on 16 vCPUs (AMD EPYC), summing to 2.4 min.", "r²SCAN single point, 5 runs: from 34 s (2 atoms, 5,400 k-points) to 80 s (4 atoms, 2,835 k-points) on 4 vCPUs (AMD EPYC), summing to 4.8 min.", "r²SCAN single point, 4 runs (cell with vacuum): from 21 s (16 atoms, 150 k-points) to 51 s (32 atoms, 80 k-points) on 16 vCPUs (AMD EPYC), summing to 2.5 min.", "Together these used 2.2 vCPU-hours.", "These runs were for 5 cuts of its faces together."]}}